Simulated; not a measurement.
{"formula": "SrLaMgTaO6", "space_group": "Pc", "property": "relaxed structure and formation energy", "method": {"name": "r²SCAN", "program": "dft", "known_error": "On oxides and halides in our tests, it missed measured formation enthalpies by 0.07 eV per atom and volumes by 1% on average. Its competing phases and elements may have used any of our builds. Put on one zero, their energies agreed within 0.13 meV per atom in nine of ten, but about one magnetic run in fifty ended in another state."}, "notes": ["A learned potential took the relaxation's first steps, and DFT finished it. No distortion of lower symmetry was looked for, except any that an order of spins or orbitals brings, so the crystal may be unstable against one.", "The values with spin–orbit coupling rest on a further run, with no atom moved. All the others leave it out.", "The hull is built from a list of measured and predicted phases of these elements, in the same method. Most of those were relaxed by a learned potential and then loosely by DFT, which in a few left the potential's cell as it was.", "In our tests the cohesive energies of 22 transition metals missed by 0.4 eV per atom on average, and a compound carries its elements' errors in proportion.", "A label such as O1 counts that element's sites, in the structure's order.", "Our list of phases has no other structure of this formula, so none was compared.", "The relaxed crystal is itself among the listed phases, one from the Materials Project.", "In a wide-gap oxide of Ti, V, Nb, Ta, Mo or W, the gap in r²SCAN is typically 0 to 15% below the measured edge of absorption, by our tests."], "structure": {"cell": {"a": 5.629, "b": 5.666, "c": 9.751, "beta": 125.24}, "sites": [["Sr", "2a", 0, 0.2248, 0], ["La", "2a", 0.4856, 0.2854, 0.4982], ["Mg", "2a", 0.2448, 0.248, 0.7501], ["Ta", "2a", 0.7448, 0.247, 0.2497], ["O", "2a", 0.0004, 0.4804, 0.7882], ["O", "2a", 0.068, 0.0427, 0.2914], ["O", "2a", 0.4407, 0.4652, 0.2169], ["O", "2a", 0.5013, 0.0345, 0.7092], ["O", "2a", 0.5651, 0.2691, 0.0067], ["O", "2a", 0.9074, 0.2355, 0.4943]], "relaxed_in": "r²SCAN", "before_relaxation": {"source": "a calculated one from the Materials Project", "space_group": "Pc", "cell": {"a": 5.681, "b": 5.714, "c": 9.836, "beta": 125.24}, "sites": [["Sr", "2a", 0, 0.2273, 0], ["La", "2a", 0.4794, 0.2844, 0.4976], ["Mg", "2a", 0.2439, 0.2475, 0.7504], ["Ta", "2a", 0.7437, 0.2479, 0.2496], ["O", "2a", 0.0123, 0.486, 0.7946], ["O", "2a", 0.0676, 0.0399, 0.2958], ["O", "2a", 0.4429, 0.4734, 0.2121], ["O", "2a", 0.4932, 0.0298, 0.7051], ["O", "2a", 0.5723, 0.2712, 0.0081], ["O", "2a", 0.8954, 0.2356, 0.4931]]}}, "values": {"formation_energy_eV_per_atom": -3.403, "energy_above_hull_meV_per_atom": 0, "cohesive_energy_eV_per_atom": 6.65, "band_gap_eV": 4.64, "gap_is_direct": true, "least_direct_gap_eV": 4.64, "density_g_per_cm3": 6.9, "volume_Å3_per_atom": 12.7, "magnetic_order": "none", "formation_energy_with_spin_orbit_eV_per_atom": -3.402, "band_gap_with_spin_orbit_eV": 4.6, "least_direct_gap_with_spin_orbit_eV": 4.6, "dimensions_of_bonding": 3, "is_polar": true, "nearest_neighbours_Å": {"Ta–O": 1.97, "Mg–O": 2.08, "La–O": 2.41, "Sr–O": 2.5}, "neighbours": {"Sr": "10 O at 2.50 to 3.15 Å [2 more O at 3.25 to 3.27 Å]", "La": "10 O at 2.41 to 3.25 Å [2 more O at 3.39 to 3.40 Å]", "Mg": "6 O (2 at 2.08 and 4 at 2.09 Å) [MgO₆ octahedron, angles 86 to 93°]", "Ta": "6 O at 1.97 to 2.00 Å [TaO₆ octahedron, angles 86 to 93°]", "O1 and O3": "1 Ta at 1.98 to 1.99 Å, 1 Mg at 2.09 Å, 1 Sr at 2.52 to 2.53 Å and 2 La at 2.64 to 2.86 Å", "O2 and O4": "1 Ta at 1.99 Å, 1 Mg at 2.08 to 2.09 Å, 1 La at 2.45 to 2.46 Å and 2 Sr at 2.73 to 2.83 Å", "O5": "1 Ta at 1.97 Å, 1 Mg at 2.08 Å, 1 Sr at 2.50 Å and 2 La at 2.56 and 3.17 Å", "O6": "1 Ta at 2.00 Å, 1 Mg at 2.09 Å, 1 La at 2.41 Å and 2 Sr at 2.65 and 3.10 Å"}, "shortest_distances_of_other_pairs_Å": {"La–Mg": 3.3, "La–Ta": 3.32, "Sr–Ta": 3.33, "Sr–Mg": 3.34, "Sr–La": 3.9, "Mg–Ta": 3.97}, "lowest_mixture_of_other_formulas": [{"formula": "La3Mg2TaO9", "space_group": "P2_1/c", "share_of_atoms": 0.5, "formation_energy_eV_per_atom": -3.468, "structure_is_from": "the Materials Project"}, {"formula": "Sr3MgTa2O9", "space_group": "P-3c1", "share_of_atoms": 0.5, "formation_energy_eV_per_atom": -3.318, "structure_is_from": "our own calculations"}], "energy_above_that_mixture_meV_per_atom": -10}, "notes_on_the_results": {"notes": ["Through its 10 O, Sr shares faces with 2 La, 2 Mg and 2 Ta, edges with 4 La, 2 Mg and 2 Ta, and corners with 8 Sr. Through its 10 O, La shares faces with 2 Sr, 2 Mg and 2 Ta, edges with 4 Sr, 2 Mg and 2 Ta, and corners with 8 La. Through its 6 O, Mg shares faces with 2 Sr and 2 La, edges with 2 Sr and 2 La, and corners with 6 Ta. Through its 6 O, Ta shares faces with 2 Sr and 2 La, edges with 2 Sr and 2 La, and corners with 6 Mg.", "The formation energy is relative to fcc Sr (ferromagnetic in r²SCAN, unlike the real metal; the moments lower that metal by about 8 meV per Sr atom), double hcp La, hcp Mg, bcc Ta and O₂ molecules.", "No moments survive from a start with parallel spins.", "The band gap is direct, at Γ."]}, "run_times": {"relaxation_and_ground_state": ["The learned potential PET-MAD, first guess at the structure, which DFT may not use (20 atoms): 16 s on 4 vCPUs (Intel Xeon).", "r²SCAN single point (20 atoms, 36 k-points, spin-polarised): 11 s on 16 vCPUs (Intel Xeon).", "r²SCAN single point, 2 runs (20 atoms): 7 s (24 k-points) and 40 s (150 k-points) on 4 vCPUs (Intel Xeon 6975P-C).", "r²SCAN relaxation (20 atoms, 36 k-points, 6 steps): 21 s on 4 vCPUs (AMD EPYC).", "r²SCAN single point with band energies, 2 runs (20 atoms, 36 k-points): 15 s (bands at 23 k-points) and 31 s (bands at 91 k-points) on 4 vCPUs.", "r²SCAN+SOC single point with band energies (20 atoms, 24 k-points, bands at 13 k-points): 46 s on 4 vCPUs (Intel Xeon 6975P-C).", "Together these used 15 vCPU-minutes."]}}